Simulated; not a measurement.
{"formula": "La2Ti3O9", "space_group": "P6_3/m", "property": "Bader charges", "method": {"name": "r²SCAN, with Bader's analysis of the density", "program": "our DFT code", "known_error": "In our tests on over 100 crystals, our DFT code's and VASP's mean charges of an element differed by 0.01 e in the median, and by about 0.3 e at most, in perchlorates, where our DFT code's match a calculation with all the electrons."}, "notes": ["A Bader charge is not an oxidation state: in a salt it's usually smaller, and in an alloy it also counts how the atoms share the space.", "Our own script averages the atoms' charges, and gives any maximum of the density on a bond between two like atoms of a non-metal or metalloid to those atoms.", "The remaining notes are on the crystal's structure and ground state.", "In a wide-gap oxide of Ti, V, Nb, Ta, Mo or W, the gap in r²SCAN is typically 0 to 15% below the measured edge of absorption, by our tests."], "caution": "The crystal's structure or ground state is in some doubt; see the notes after the results.", "structure": {"cell": {"a": 6.924, "c": 10.632}, "sites": [["La", "4f", "1/3", "2/3", 0.0452], ["Ti", "6h", 0.3094, 0.0789, 0.25], ["O", "6h", 0.076, 0.7937, 0.25], ["O", "12i", 0.0642, 0.6202, 0.61]], "relaxed_in": "r²SCAN", "starting_structure": "a calculated one from the Materials Project"}, "values": {"mean_charges_e": {"La": 2.24, "Ti": 2.23, "O": -1.24}, "mean_basin_volumes_Å3": {"La": 19.8, "Ti": 8.4, "O": 16.6}}, "ground_state": {"method": "r²SCAN", "program": "our DFT code", "energy_above_hull_meV_per_atom": 139, "magnetic_order": "none"}, "notes_on_the_results": {"notes": ["The basins leave out 3% of the cell, where the density is under 0.001 electrons per bohr³.", "The remaining notes are on the crystal's structure and ground state.", "Another structure of this formula, one from the Materials Project in space group C2, lies 109 meV per atom below the crystal."]}, "run_times": {"this_property": ["Our DFT code, r²SCAN single point with Bader charges (28 atoms, 144 k-points): 28 s on 16 vCPUs (Intel Xeon)."]}}